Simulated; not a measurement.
{"formula": "Rb2OsO2F4", "space_group": "C2/m", "property": "effective masses", "method": {"name": "r²SCAN without spin–orbit coupling or phonons, as the bare bands' conductivity masses, averaged over each edge's carriers at 300 K", "program": "The DFT code and BoltzTraP2 26.3.1"}, "notes": ["A carrier's mass is the harmonic mean over directions.", "The distance to the next band is the least at one k-point, among the states within 0.1 eV of the edge.", "Values are capped at 50 mₑ. A heavier mass is only rough, and the interpolation's noise can make it far too light.", "Coordinates of k are in the reciprocal axes of the conventional cell.", "The remaining notes are on the crystal's structure and ground state.", "The gap in r²SCAN is typically 20 to 30% too narrow, by our tests."], "caution": "Some of these results are doubtful; see the notes after them.", "structure": {"cell": {"a": 10.119, "b": 6.112, "c": 4.769, "beta": 90.84}, "sites": [["Rb", "4i", 0.3365, 0, 0.7024], ["Os", "2a", 0, 0, 0], ["O", "4i", 0.1343, 0, 0.2306], ["F", "8j", 0.0844, 0.2401, 0.7875]], "relaxed_in": "r²SCAN", "starting_structure": "a calculated one, made by putting other elements into a structure from the Materials Project or the Crystallography Open Database and relaxing it with the learned potential PET-OMat"}, "values": {"electron_mass_mₑ": 8.4, "electron_masses_by_direction_mₑ": {"along b": 4.4, "along a": 14, "along c": 18}, "electron_density_of_states_mass_mₑ": 11, "effective_density_of_conduction_states_at_300_K_per_cm3": 9.2e+20, "conduction_bottom_at": "zone-boundary point k = (0.5, 0.5, −0.5)", "distance_to_the_next_conduction_band_eV": 0.07, "hole_mass_mₑ": 16, "hole_masses_by_direction_mₑ": {"along b": 5.5, "at 4° from c": "over 50", "at 4° from the normal to the bc plane": "over 50"}, "hole_density_of_states_mass_mₑ": 26, "effective_density_of_valence_states_at_300_K_per_cm3": 3.4e+21, "valence_top_at": "near k = (0.06, 0.48, −0.33)", "distance_to_the_next_valence_band_eV": 2.13}, "ground_state": {"method": "r²SCAN", "program": "dft", "energy_above_hull_meV_per_atom": 0, "magnetic_order": "none"}, "notes_on_the_results": {"notes": ["The valence band comes within 0.02 eV of its top at the zone-boundary point k = (0.5, 0.5, −0.5) too.", "Holes, whose edge lies at a point near k = (0.06, 0.48, −0.33): 5.55 mₑ along b, 220 at 4° from c and 530 at 4° from the normal to the bc plane, with a harmonic mean of 16.1. Their band comes within 0.02 eV of that edge at the zone-boundary point k = (0.5, 0.5, −0.5), where the gap counts as direct. Their density-of-states mass, with all bands and valleys, is 26.3 mₑ. At the edge's own wavevector, the next band lies 2.32 eV lower. Among the states within 0.1 eV of the edge, that vertical distance falls to about 2.13 eV.", "The gap of these bands, 1.65 eV, is well under HSE06's with spin–orbit coupling, 3.18, but HSE06 can overstate the gaps of such compounds, so either may be the nearer."], "on_the_method": {"known_error": "We have no test on bands as narrow as its electrons' and holes', whose masses depend strongly on the functional, and whose real carriers often hop as small polarons."}}, "run_times": {"this_property": ["r²SCAN single point with band energies, 2 runs (9 atoms, 72 k-points): 14 s (bands at 1 k-point) and 18 s (bands at 105 k-points) on 4 vCPUs (Intel Xeon).", "r²SCAN single point with band energies, 3 runs (9 atoms, 72 k-points): from 9 s (bands at 286 k-points) to 11 s (bands at 320 k-points) on 16 vCPUs (Intel Xeon), summing to 29 s.", "BoltzTraP2, band interpolation and Boltzmann transport (9 atoms, 3 bands, 355 irreducible k-points): 4 s on 4 vCPUs (Intel Xeon).", "Together these used 10 vCPU-minutes."]}}